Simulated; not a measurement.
{"fragment": "CH3CHNCH3", "formula": "C3H7N", "face": "IrSi(011)", "about": "Part of a network of reactions for the thermal atomic layer deposition of IrSi on itself. The slab was cut from the crystal at rev-vdW-DF2's lattice (a = 5.556, b = 3.295, c = 6.265 Å), and is 7.4 Å thick, with its lowest 50% of atoms held and Si outermost. In rev-vdW-DF2 it had the lowest surface energy, by only 1 to 3%, of 38 endings of 9 low-index faces that aren't polar, each in its smallest cell, at chemical potentials midway between those of the film's equilibria with its two neighbouring solids. In rev-vdW-DF2's tests of this slab with Cl, CO and an adatom, a finer k-mesh than the energies' moved an energy of adsorption by up to 0.03 eV (1.6%), and more held layers by 0.07 eV (4.1%), where the percentages are of those energies' mean size.", "method": "Plane-wave PAW DFT. rev-vdW-DF2 made the structures and vibrations, from starts that learned potentials proposed, and r²SCAN+rVV10, optB88-vdW and RPBE are single points on those structures. optB88-vdW is close kin to rev-vdW-DF2, so their agreement shows little, and RPBE has no dispersion, so it binds large fragments too weakly. A star marks what is adsorbed. Each fragment is alone in its cell on a clean face, where a film that grows is crowded and rough. Energies are electronic, with no zero-point energy unless they say so. The slab is Ir48Si48, with its lowest 48 atoms held, in a cell of 1.57 nm² by 25 Å, with a dipole correction. Its k-mesh is 2×2 shifted for structures and 2×2 shifted for energies, which are extrapolated from a Gaussian smearing of 0.2 eV. Each energy had a search for lower electronic states. rev-vdW-DF2's also tested for a magnet, and the other methods have spin only where it found one. Free molecules and solids were relaxed in rev-vdW-DF2 too, in cells and meshes of their own, and each method has one cutoff for them and the slab. Atoms count as bonded within 1.22 times the sum of their covalent radii plus 0.1 Å, and hollows of different stacking aren't told apart. Wavenumbers are with the slab held still, so by the reduced mass the stretch of a bond to one of its atoms is too low, by up to about half where that atom is much the lighter.", "search": "The learned potential PET-MAD relaxed 112 starts, which were made by docking it at random sites. It then tried 64 changes to the lowest. Another learned potential relaxed 144 more starts. DFT relaxed 5 of the proposed structures.", "known_errors": ["Against 9 binding energies of H, O and small molecules on Ru, Rh and Ir, derived from measurements, the mean absolute error was 0.33 eV (29% of the mean size) in rev-vdW-DF2, 0.49 (43%) in r²SCAN+rVV10, 0.33 (29%) in optB88-vdW and 0.29 (25%) in RPBE. In rev-vdW-DF2, all of them were too strong. RPBE's error is mostly that of NH₃ and two alkanes, which it binds too weakly or not at all. In rev-vdW-DF2, 7 differences between them of over 0.2 eV (0.61 on average) were 25% off, and 100% had the right sign. So rev-vdW-DF2 missed our pass mark (0.2 eV and 25%, with differences under 50% off and 85% right in sign). Trends between faces are barely tested. No measured case had a halogen, a precursor or a large ligand, or was on Mo or a compound.", "A random 75 early fragments were searched again, about three times as hard and from another seed. In rev-vdW-DF2 that found a state over 0.1 eV lower (3% of a mean formation energy) in 6 of them, by at most 0.8 eV. The larger ones among them had had about 50 to 65 starts on PET-MAD, where later ones have 112."], "first_starts_that_became_something_else_on_PET-MAD": {"CH3CNCH3* + H*": 1}, "adsorption_energy_eV": {"reaction": "CH3CHNCH3(g) → CH3CHNCH3*", "rev-vdW-DF2": -1.69, "r²SCAN+rVV10": -1.97, "optB88-vdW": -1.7, "RPBE": -0.72, "range": "1.25 eV, 82% of their mean size (0.28 eV without RPBE)", "signs": "agree"}, "formation_energy_eV": {"reaction": "3 CH4(g) + NH3(g) → CH3CHNCH3* + 4 H2(g)", "rev-vdW-DF2": 1.76, "r²SCAN+rVV10": 1.94, "optB88-vdW": 1.71, "RPBE": 3.09, "range": "1.38 eV, 65% of their mean size (0.23 eV without RPBE)", "signs": "agree"}, "desorption": {"about": "Whole, by detailed balance with an ideal gas, assuming that every collision sticks with no barrier, on 15 sites a nm². It may react sooner. The adsorbate's atoms vibrate harmonically on a rigid slab, with imaginary modes and those under 50 cm⁻¹ raised to that, which understates the entropy of what is loosely bound.", "°C": [200, 300, 400], "rev-vdW-DF2_zero_point_change_on_adsorbing_eV": 0.06, "free_energy_of_adsorption_at_10_Pa_eV": {"rev-vdW-DF2": [-0.37, -0.11, 0.15], "r²SCAN+rVV10": [-0.64, -0.38, -0.13], "optB88-vdW": [-0.37, -0.11, 0.15], "RPBE": [0.61, 0.87, 1.13]}, "log10_rate_constant_per_s": {"rev-vdW-DF2": [0.1, 3.0, 5.1], "r²SCAN+rVV10": [-2.8, 0.6, 3.0], "optB88-vdW": [0.1, 3.0, 5.1], "RPBE": [10.5, 11.6, 12.4], "range": [13.3, 11.0, 9.4], "range_without_RPBE": [2.9, 2.4, 2.1]}}, "in_rev-vdW-DF2": {"bonded": "N to 1 Si", "bonds_to_the_slab_Å": {"N7–Si(s)": [1.9]}, "own_bonds_Å": {"C1–C5": 1.48, "C5–N7": 1.29, "N7–C8": 1.47}, "bader_charge_e": -0.1, "bader_charges_e": {"C1": -0.01, "C5": 0.64, "N7": -1.38, "C8": 0.29}, "work_function_eV": {"clean": 4.95, "with_it": 3.98}, "largest_move_of_a_slab_atom_Å": 0.11, "wavenumbers_cm-1": "59 71 75 146 173 176 244 254 377 405 548 773 895 1031 1046 1073 1099 1149 1320 1371 1383 1388 1406 1407 1440 1596 2840 2887 2933 2998 3008 3031 3041", "poses_and_their_eV_above_it_on_the_structures_mesh": [["N to 1 Si", 0.0], ["N to 1 Si", 0.02], ["C to 1 Ir; N to 1 Si", 0.1], ["C to 1 Ir; N to 1 Si", 0.18], ["C to 1 Si; N to 1 Ir and 1 Si", 0.29]], "structure_Å": "C1 0.00 0.00 2.56; H2 -0.48 0.35 3.48; H3 -0.71 -0.60 1.96; H4 0.24 0.87 1.91; C5 1.22 -0.78 2.86; H6 1.48 -0.95 3.92; N7 2.01 -1.30 1.98; C8 3.19 -2.05 2.43; H9 4.09 -1.57 2.02; H10 3.23 -2.08 3.52; H11 3.15 -3.07 2.01; Si(s) 1.77 -1.19 0.10"}, "run_times": ["a search for a fragment's poses with the learned potential PET-MAD (107 atoms): 909 s on 16 vCPUs (Intel Xeon).", "relaxations with a learned potential, and not DFT (107 atoms): 20 s on one shared H100.", "rev-vdW-DF2 relaxation of a slab, 6 runs (96 to 107 atoms): 55 to 831 s each on 16 vCPUs (AMD EPYC, Intel Xeon).", "rev-vdW-DF2 single point on a slab, with a search for lower electronic states, 3 runs (96 to 107 atoms): 29 to 412 s each on 16 vCPUs (AMD EPYC, Intel Xeon).", "r²SCAN+rVV10 single point on a slab, with a search for lower electronic states, 2 runs (96 to 107 atoms): 116 to 591 s each on 16 vCPUs (AMD EPYC, Intel Xeon).", "optB88-vdW single point on a slab, with a search for lower electronic states, 2 runs (96 to 107 atoms): 31 to 63 s each on 16 vCPUs (AMD EPYC, Intel Xeon).", "RPBE single point on a slab, with a search for lower electronic states, 2 runs (96 to 107 atoms): 21 to 42 s each on 16 vCPUs (AMD EPYC).", "rev-vdW-DF2 force constants of an adsorbate by finite differences in the DFT code, 2 runs (107 atoms): 847 to 1,601 s each on 16 vCPUs (AMD EPYC, Intel Xeon)."]}